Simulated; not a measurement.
{"material": "amorphous SiO₂/largely crystalline HfO₂ with an oxide layer of 75% W and 25% Pb", "family": "dipole layers between amorphous silica and largely crystalline hafnia", "design": {"dopant": "Pb", "codopant": "W", "share": 75}, "added_cations_1e14_per_cm2": {"Pb": 1.81, "W": 5.44}, "method": "Learned potentials made this structure. NEP89 quenched the two films, and PET-MAD relaxed them, and then, with every mass set to 25 u, melted the middle of the stack at 5000 K, held it at 3200 K for 4.5 ps, cooled it to 1400 K in 9 ps and then to 100 K, and relaxed it. r²SCAN at 500 eV (PAW, Γ point, dipole correction) then relaxed it for up to 12 steps, towards 0.12 eV/Å. Atoms tagged 0 stayed where the potentials put them, and those tagged 2 moved as one body. The undoped stacks' and crystalline oxides' values were calculated beforehand in the DFT code, with the same PAW files. A threshold shift is the vacuum step of a blank, which is the same stack with a layer of HfO₂, less this stack's.", "check_against_measurements": "This method missed its check: for six elements, differences between mean shifts were 0.32 V off, where 0.25 was allowed and predicting no change gives 0.44. That supports a large change's direction, and not its size. The other quantities are unchecked. No measured shift was compared for Pb. No measured shift was compared for W.", "limits": "There is no silicon channel, gate metal or fixed charge, and the layer was put at the interface by hand. The potentials have no explicit long-range electrostatics. PET-MAD's energies favour large dipoles more than r²SCAN's do, so it probably exaggerates differences between layers. The slab's free faces can set its gap. The melt's height is fixed by an assumed volume for each oxide, which the added thickness mostly repeats.", "note": "This is one small glass. Its step scatters from glass to glass by 0.6 to 1.2 V, depending on the layer, so only the mean of many is a prediction. A state's shares are as the DFT code divides it among the atoms, and another division would give other shares.", "zero_of_the_shifts": "The blank only adds HfO₂ to HfO₂, which should shift nothing, yet its vacuum step lies 0.26 ± 0.05 V from that of the stack with no layer, for an unknown cause. So the zero of these shifts is unsure by about that much, and those from the blank were mostly more negative than the measured ones.", "threshold_shift_of_all_cells_V": {"mean": -0.523, "standard_error": 0.065, "cells": 128, "mean_from_the_stack_with_no_layer": -0.258}, "r2SCAN": {"vacuum_step_hafnia_less_silica_eV": -1.43, "slab_gap_eV": 2.766, "highest_filled_state_shares": {"O": 0.95, "Si": 0.0, "Hf": 0.04, "Pb": 0.0, "W": 0.0}, "lowest_empty_state_shares": {"O": 0.37, "Si": 0.01, "Hf": 0.05, "Pb": 0.02, "W": 0.55}, "threshold_shift_V": 0.064, "largest_force_left_eV_per_angstrom": 1.046, "dopants": {"Pb": {"effective_coordination_number": 2.92, "oxygen_bond_angstrom": 2.29, "share_of_its_oxygens_on_Si": 0.33, "share_of_its_oxygens_on_Hf": 0.33}, "W": {"effective_coordination_number": 4.51, "oxygen_bond_angstrom": 1.839, "share_of_its_oxygens_on_Si": 0.14, "share_of_its_oxygens_on_Hf": 0.57}}, "Si_O_Si_bridges": 44, "oxygens_on_one_Si": 8, "O_O_bonds": 0}, "structure_from_the_learned_potentials": {"cell_angstrom": [10.5, 10.5, 31.0], "elements": "O O O O O Si Si O Si Si Si Si O O O O O O Si O O O Si O Si Si O Si Si O O O O O O Si O O O O Si O O O O Si Si Si O O O Si Si Si O O O O O O O Si O O O Si O O Si Si O O Hf O O O Hf Hf O O O O Hf O O Hf O O Hf O Hf O O O Hf O O O O O Hf Hf O O O O O O O Hf O O O O O O O Hf Hf Hf Hf O O O O O Hf O O Hf Hf O O Hf Hf O O Hf Hf O Hf Hf O O Pb O O W O O O O W O W O O O O O O O O W Pb O O O O W O W", "tags": "0001110111010010110000111011001110100011000101001010110000100111100011111221121121211121112222111222211222222112111211222111222222121121121112211111111111111111111111111111", "positions_angstrom": [[0.65, 7.372, 8.874], [7.923, 1.244, 9.103], [8.606, 9.774, 6.09], [8.836, 9.856, 15.787], [3.066, 0.086, 11.164], [8.062, 6.715, 10.236], [7.054, 9.508, 6.532], [6.732, 6.915, 11.158], [8.091, 2.827, 9.422], [5.161, 7.281, 11.461], [3.577, 5.791, 7.465], [4.652, 10.164, 11.224], [9.646, 9.429, 8.397], [1.666, 3.479, 5.538], [8.95, 8.058, 10.373], [0.365, 2.667, 7.636], [0.286, 6.252, 12.958], [3.977, 6.258, 11.104], [6.63, 6.561, 7.268], [2.725, 1.775, 7.159], [2.504, 6.864, 6.866], [7.392, 6.573, 8.712], [9.975, 2.353, 11.614], [7.739, 3.552, 13.719], [5.608, 3.525, 11.293], [6.426, 0.661, 8.84], [5.487, 0.566, 10.137], [0.074, 5.2, 11.734], [10.016, 9.482, 6.829], [9.395, 3.806, 5.765], [9.507, 2.898, 10.165], [9.211, 5.622, 10.827], [8.675, 1.61, 12.261], [0.58, 0.2, 6.646], [5.973, 2.287, 12.295], [1.262, 1.297, 7.649], [8.175, 3.65, 8.078], [7.003, 2.709, 5.839], [6.768, 3.466, 10.161], [4.79, 8.63, 10.668], [0.353, 3.848, 6.489], [1.536, 0.612, 9.078], [5.041, 6.431, 7.556], [0.73, 1.342, 11.506], [3.737, 4.37, 6.719], [4.141, 6.95, 14.358], [5.783, 1.675, 6.148], [3.136, 2.977, 6.154], [5.896, 4.8, 12.288], [4.432, 2.27, 5.421], [0.911, 0.122, 16.692], [7.929, 3.869, 6.491], [3.093, 5.086, 10.455], [1.551, 0.228, 10.645], [6.676, 9.743, 8.105], [6.801, 7.912, 6.363], [5.627, 1.62, 7.782], [6.175, 0.134, 5.706], [5.026, 7.506, 13.082], [0.434, 5.36, 7.106], [0.163, 8.031, 6.413], [10.276, 8.554, 9.601], [0.714, 9.325, 10.674], [4.078, 3.745, 10.724], [4.733, 7.7, 15.675], [0.928, 6.899, 7.319], [2.892, 5.455, 8.896], [7.207, 5.324, 6.381], [7.368, 2.055, 13.138], [1.019, 6.77, 14.314], [1.555, 5.052, 11.003], [6.601, 4.322, 20.759], [1.327, 5.973, 17.539], [1.476, 0.056, 23.566], [10.221, 8.161, 25.576], [6.708, 1.232, 21.858], [4.94, 6.998, 17.619], [3.224, 1.472, 24.05], [6.692, 6.532, 22.012], [9.057, 3.348, 21.071], [6.725, 0.103, 25.521], [4.559, 1.12, 19.834], [10.222, 6.721, 24.053], [5.818, 9.278, 20.273], [3.459, 4.102, 21.337], [8.26, 5.439, 21.232], [4.972, 7.836, 23.763], [10.27, 0.998, 21.764], [1.509, 10.497, 21.425], [5.876, 3.487, 15.421], [4.973, 9.309, 25.151], [8.484, 5.307, 23.567], [3.223, 0.103, 25.523], [8.47, 7.833, 23.765], [5.333, 10.475, 18.371], [3.118, 1.329, 21.905], [7.891, 7.183, 19.888], [6.719, 8.162, 25.579], [4.973, 2.587, 23.759], [6.724, 5.352, 25.522], [4.973, 4.058, 25.15], [1.561, 5.298, 21.466], [6.343, 8.656, 17.891], [10.226, 5.352, 25.526], [3.223, 5.354, 25.524], [3.224, 8.163, 25.577], [8.484, 0.056, 23.567], [1.475, 5.306, 23.567], [10.225, 0.101, 25.524], [1.936, 9.877, 18.236], [9.347, 1.984, 18.91], [8.474, 2.584, 23.764], [3.159, 6.576, 21.937], [1.376, 8.999, 20.054], [3.348, 9.307, 21.589], [1.472, 7.834, 23.766], [0.719, 2.256, 15.29], [3.112, 7.785, 20.276], [3.222, 6.723, 24.052], [6.721, 6.723, 24.053], [1.474, 9.308, 25.152], [3.781, 3.476, 18.568], [9.123, 5.055, 19.262], [7.147, 6.116, 14.634], [4.978, 0.06, 23.566], [10.225, 2.911, 25.574], [8.474, 9.307, 25.152], [6.722, 2.913, 25.576], [1.476, 2.584, 23.762], [1.476, 4.057, 25.151], [8.416, 1.207, 20.797], [3.226, 2.912, 25.576], [1.748, 6.291, 19.71], [3.056, 2.532, 20.169], [6.722, 1.474, 24.051], [10.232, 6.091, 21.827], [3.366, 2.883, 16.046], [8.477, 4.058, 25.151], [4.995, 0.058, 21.508], [5.598, 5.059, 17.405], [5.12, 5.383, 21.351], [10.225, 1.471, 24.05], [4.974, 5.308, 23.565], [1.762, 0.981, 19.599], [8.924, 1.605, 16.025], [2.698, 0.558, 14.419], [8.565, 9.658, 20.816], [4.843, 3.397, 17.056], [0.68, 4.058, 18.018], [0.968, 8.069, 17.452], [3.4, 0.489, 17.289], [3.183, 6.159, 17.308], [6.294, 4.74, 14.12], [7.268, 1.058, 14.387], [7.768, 8.881, 19.384], [5.291, 10.251, 12.672], [0.917, 5.801, 15.6], [4.498, 5.365, 14.46], [2.576, 7.146, 14.029], [4.721, 6.586, 19.716], [10.342, 3.726, 12.389], [9.163, 9.061, 18.255], [3.707, 8.774, 18.513], [2.158, 1.363, 15.808], [6.589, 9.322, 14.128], [1.132, 3.509, 20.516], [8.942, 7.101, 16.506], [0.273, 8.174, 14.776], [7.246, 0.408, 19.052], [9.876, 8.516, 16.395], [5.737, 1.927, 17.493], [10.066, 3.544, 19.416]]}, "structure_after_r2SCAN": {"cell_angstrom": [10.5, 10.5, 31.0], "elements": "O O O O O Si Si O Si Si Si Si O O O O O O Si O O O Si O Si Si O Si Si O O O O O O Si O O O O Si O O O O Si Si Si O O O Si Si Si O O O O O O O Si O O O Si O O Si Si O O Hf O O O Hf Hf O O O O Hf O O Hf O O Hf O Hf O O O Hf O O O O O Hf Hf O O O O O O O Hf O O O O O O O Hf Hf Hf Hf O O O O O Hf O O Hf Hf O O Hf Hf O O Hf Hf O Hf Hf O O Pb O O W O O O O W O W O O O O O O O O W Pb O O O O W O W", "tags": "0001110111010010110000111011001110100011000101001010110000100111100011111221121121211121112222111222211222222112111211222111222222121121121112211111111111111111111111111111", "positions_angstrom": [[0.65, 7.372, 8.874], [7.923, 1.244, 9.103], [8.606, 9.774, 6.09], [8.341, 9.427, 15.764], [3.006, 0.066, 11.133], [8.012, 6.697, 10.246], [7.054, 9.508, 6.532], [6.676, 6.873, 11.174], [8.091, 2.828, 9.42], [5.126, 7.259, 11.543], [3.577, 5.791, 7.465], [4.576, 10.144, 11.171], [9.646, 9.429, 8.397], [1.666, 3.479, 5.538], [8.921, 8.026, 10.37], [0.365, 2.667, 7.636], [0.141, 6.245, 12.873], [3.922, 6.247, 11.174], [6.63, 6.561, 7.268], [2.725, 1.775, 7.159], [2.504, 6.864, 6.866], [7.392, 6.573, 8.712], [9.933, 2.339, 11.628], [7.521, 3.38, 13.915], [5.598, 3.532, 11.276], [6.426, 0.661, 8.84], [5.453, 0.527, 10.112], [0.01, 5.165, 11.676], [10.016, 9.482, 6.829], [9.395, 3.806, 5.765], [9.507, 2.878, 10.164], [9.15, 5.57, 10.771], [8.618, 1.631, 12.271], [0.58, 0.2, 6.646], [5.912, 2.252, 12.253], [1.262, 1.297, 7.649], [8.175, 3.65, 8.078], [7.003, 2.709, 5.839], [6.782, 3.473, 10.173], [4.757, 8.595, 10.723], [0.353, 3.848, 6.489], [1.536, 0.612, 9.078], [5.041, 6.431, 7.556], [0.68, 1.32, 11.516], [3.737, 4.37, 6.719], [3.923, 6.774, 14.307], [5.783, 1.675, 6.148], [3.136, 2.977, 6.154], [5.879, 4.748, 12.343], [4.432, 2.27, 5.421], [0.473, -0.22, 16.671], [7.929, 3.869, 6.491], [3.067, 5.084, 10.459], [1.49, 0.215, 10.635], [6.676, 9.743, 8.105], [6.801, 7.912, 6.363], [5.627, 1.62, 7.782], [6.175, 0.134, 5.706], [4.929, 7.478, 13.182], [0.434, 5.36, 7.106], [0.163, 8.031, 6.413], [10.243, 8.53, 9.599], [0.661, 9.318, 10.671], [4.075, 3.753, 10.693], [4.372, 7.33, 15.758], [0.928, 6.899, 7.319], [2.892, 5.455, 8.896], [7.207, 5.324, 6.381], [7.278, 1.954, 13.126], [0.841, 6.673, 14.265], [1.517, 5.011, 10.985], [6.09, 3.903, 20.719], [0.879, 5.65, 17.462], [0.96, -0.396, 23.544], [9.705, 7.709, 25.554], [6.21, 0.816, 21.831], [4.533, 6.562, 17.65], [2.708, 1.02, 24.028], [6.186, 6.097, 21.99], [8.577, 2.932, 21.015], [6.209, -0.349, 25.499], [4.083, 0.716, 19.801], [9.706, 6.269, 24.031], [5.388, 8.899, 20.283], [2.954, 3.685, 21.285], [7.751, 5.015, 21.205], [4.456, 7.384, 23.741], [9.774, 0.599, 21.745], [1.003, 10.087, 21.402], [5.312, 3.114, 15.299], [4.457, 8.857, 25.129], [7.968, 4.855, 23.545], [2.707, -0.349, 25.501], [7.954, 7.381, 23.743], [4.907, 10.062, 18.378], [2.606, 0.919, 21.876], [7.442, 6.792, 19.915], [6.203, 7.71, 25.557], [4.456, 2.135, 23.737], [6.208, 4.9, 25.5], [4.457, 3.606, 25.128], [1.052, 4.883, 21.422], [5.918, 8.241, 17.931], [9.71, 4.9, 25.504], [2.707, 4.902, 25.502], [2.708, 7.711, 25.555], [7.968, -0.396, 23.545], [0.959, 4.854, 23.545], [9.709, -0.351, 25.502], [1.495, 9.504, 18.229], [8.865, 1.593, 18.849], [7.957, 2.132, 23.742], [2.636, 6.16, 21.909], [0.884, 8.609, 20.023], [2.852, 8.893, 21.552], [0.956, 7.382, 23.744], [0.412, 1.714, 15.014], [2.603, 7.37, 20.246], [2.705, 6.271, 24.03], [6.204, 6.271, 24.031], [0.957, 8.856, 25.13], [3.27, 3.007, 18.467], [8.549, 4.645, 19.217], [6.731, 5.766, 14.973], [4.462, -0.392, 23.544], [9.709, 2.459, 25.552], [7.957, 8.855, 25.13], [6.205, 2.461, 25.554], [0.96, 2.132, 23.74], [0.959, 3.605, 25.129], [7.92, 0.837, 20.773], [2.709, 2.46, 25.554], [1.227, 5.894, 19.676], [2.567, 2.118, 20.128], [6.206, 1.022, 24.029], [9.719, 5.651, 21.797], [2.921, 2.439, 15.958], [7.96, 3.606, 25.129], [4.498, -0.357, 21.488], [5.165, 4.601, 17.418], [4.618, 4.962, 21.339], [9.708, 1.019, 24.028], [4.458, 4.856, 23.543], [1.278, 0.587, 19.575], [8.718, 1.208, 15.979], [2.506, -0.004, 14.42], [8.127, 9.288, 20.777], [4.392, 2.974, 17.008], [0.113, 3.742, 17.912], [0.584, 7.733, 17.453], [2.96, 0.084, 17.229], [2.756, 5.769, 17.394], [5.98, 4.481, 14.202], [7.13, 0.853, 14.278], [7.336, 8.475, 19.372], [5.157, 10.306, 12.625], [0.752, 5.609, 15.474], [4.178, 5.173, 14.255], [2.38, 7.105, 13.963], [4.241, 6.186, 19.728], [10.285, 3.717, 12.394], [8.728, 8.632, 18.212], [3.265, 8.414, 18.535], [1.815, 0.885, 15.701], [5.586, 9.757, 14.588], [0.633, 3.131, 20.412], [8.762, 6.628, 16.423], [0.021, 8.006, 14.804], [6.795, 0.01, 19.028], [9.479, 8.175, 16.363], [5.313, 1.522, 17.432], [9.554, 3.173, 19.33]]}, "run_times": ["melt and quench of 2 cells with the learned potential PET-MAD, 64 runs (172 atoms): 2,232 to 5,396 s each on 4 vCPUs (AMD EPYC, Intel Xeon).", "r²SCAN relaxation, 128 runs (172 atoms): 120 to 1,000 s each on 16 vCPUs (AMD EPYC, Intel Xeon).", "HSE06 single point, 4 runs (172 atoms): 479 to 562 s each on 16 vCPUs (AMD EPYC)."]}